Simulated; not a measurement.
{"formula": "Mg5Al2", "space_group": "Ibam", "property": "Bader charges", "method": {"name": "r²SCAN, with Bader's analysis of the density", "program": "our DFT code", "known_error": "In our tests on over 100 crystals, our DFT code's and VASP's mean charges of an element differed by 0.01 e in the median, and by about 0.3 e at most, in perchlorates, where our DFT code's match a calculation with all the electrons."}, "notes": ["A Bader charge is not an oxidation state: in a salt it's usually smaller, and in an alloy it also counts how the atoms share the space.", "Our own script averages the atoms' charges, and gives any maximum of the density on a bond between two like atoms of a non-metal or metalloid to those atoms.", "Electrons between the atoms, as in an electride, count as an atom's unless the density has a maximum there."], "structure": {"cell": {"a": 7.118, "b": 13.743, "c": 6.068}, "sites": [["Mg", "4a", 0, 0, 0.25], ["Mg", "8g", 0, 0.2328, 0.25], ["Mg", "8j", 0.1607, 0.4134, 0], ["Al", "8j", 0.2339, 0.6222, 0]], "relaxed_in": "r²SCAN", "starting_structure": "a calculated one, made by putting other elements into a structure from the Materials Project or the Crystallography Open Database and relaxing it with the learned potential PET-OMat"}, "values": {"mean_charges_e": {"Mg": 1.38, "Al": -3.45}, "mean_basin_volumes_Å3": {"Mg": 8.6, "Al": 52.8}}, "ground_state": {"method": "r²SCAN", "program": "our DFT code", "energy_above_hull_meV_per_atom": 33, "magnetic_order": "none"}, "run_times": {"this_property": ["Our DFT code, r²SCAN single point with Bader charges (14 atoms, 320 k-points): 19 s on 16 vCPUs (AMD EPYC)."]}}